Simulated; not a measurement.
{"formula": "InMoO4F", "space_group": "C2/m", "property": "spin–orbit splittings at the band edges", "method": {"name": "r²SCAN with spin–orbit coupling", "program": "dft", "known_error": "In our tests on 11 semiconductors with no atom heavier than tellurium, r²SCAN's split-off energies were typically 5% under the measured ones (in Carrier and Wei, arXiv:cond-mat/0403409), while its gaps are usually too narrow, and its spin splittings have had only one test against measurement (Sakano et al., arXiv:1205.3005)."}, "notes": ["The bands, and so the gap, were made self-consistent with spin–orbit coupling, with no atom moved.", "The crystal has an inversion, which with time reversal keeps every level twofold, so no band's spins are split.", "Coordinates of k are in the reciprocal axes of the conventional cell.", "The remaining notes are on the crystal's structure and ground state.", "In a wide-gap oxide of Ti, V, Nb, Ta, Mo or W, the gap in r²SCAN is typically 0 to 15% below the measured edge of absorption, by our tests."], "values": {"r²SCAN_gap_without_the_coupling_eV": 4.39, "r²SCAN_gap_with_the_coupling_eV": 4.39, "valence_top_at": "near k = (0.12, 0.01, −0.12)", "conduction_bottom_at": "near k = (0.74, 0, −0.06)", "valence_spin_splitting_meV": 0, "valence_spin_splitting_coefficient_α_eV_Å": 0, "conduction_spin_splitting_meV": 0, "conduction_spin_splitting_coefficient_α_eV_Å": 0}, "structure": {"cell": {"a": 9.12, "b": 7.111, "c": 8.346, "beta": 118.08}, "sites": [["In", "4i", 0.1782, 0, 0.1925], ["Mo", "4i", 0.3617, 0, 0.7035], ["O", "4i", 0.2234, 0, 0.468], ["O", "4i", 0.4331, 0, 0.2636], ["O", "8j", 0.1721, 0.2986, 0.1957], ["F", "4i", 0.0833, 0, 0.9089]], "relaxed_in": "r²SCAN", "starting_structure": "a calculated one from the Alexandria database"}, "ground_state": {"method": "r²SCAN", "program": "dft", "energy_above_hull_meV_per_atom": 11, "magnetic_order": "none"}, "notes_on_the_results": {"notes": ["Without the coupling, neither edge is a threefold level that lies clear of the other bands, so no split-off energy is given."]}, "run_times": {"this_property": ["r²SCAN+SOC single point with band energies (14 atoms, 45 k-points, with a search for the band edges over many further k-points): 14 s on 16 vCPUs (AMD EPYC)."]}}